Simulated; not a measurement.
{"formula": "ZrFeGa", "space_group": "Imma", "property": "Bader charges", "method": {"name": "r²SCAN, with Bader's analysis of the density", "program": "our DFT code", "known_error": "In our tests on over 100 crystals, our DFT code's and VASP's mean charges of an element differed by 0.01 e in the median, and by about 0.3 e at most, in perchlorates, where our DFT code's match a calculation with all the electrons."}, "notes": ["A Bader charge is not an oxidation state: in a salt it's usually smaller, and in an alloy it also counts how the atoms share the space.", "Our own script averages the atoms' charges, and gives any maximum of the density on a bond between two like atoms of a non-metal or metalloid to those atoms.", "Electrons between the atoms, as in an electride, count as an atom's unless the density has a maximum there.", "The remaining notes are on the crystal's structure and ground state.", "r²SCAN puts the magnetic metals Cr, Fe and Co too low in energy beside many of their compounds, so one that has been made can seem unstable, most of all where that element is among its competing phases.", "r²SCAN can give a metal moments that are too large, or that the real one lacks, and can choose the wrong order."], "values": {"mean_charges_e": {"Zr": 1.25, "Fe": -0.54, "Ga": -0.71}, "mean_basin_volumes_Å3": {"Zr": 15.4, "Fe": 15.3, "Ga": 16.9}}, "structure": {"cell": {"a": 5.079, "b": 5.23, "c": 7.173}, "sites": [["Zr", "4e", 0, 0.25, 0.6196], ["Fe", "4c", 0.25, 0.25, 0.25], ["Ga", "4a", 0, 0, 0]], "relaxed_in": "r²SCAN", "starting_structure": "a calculated one from the Alexandria database"}, "ground_state": {"method": "r²SCAN", "program": "our DFT code", "energy_above_hull_meV_per_atom": 68, "magnetic_order": "ferrimagnetic"}, "run_times": {"this_property": ["Our DFT code, r²SCAN single point with Bader charges (6 atoms, 1,024 k-points, spin-polarised): 28 s on 16 vCPUs (AMD EPYC)."]}}